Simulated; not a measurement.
{"formula": "Rb6Br5F", "space_group": "C2/m", "property": "electric field gradients and quadrupole couplings", "method": {"name": "r²SCAN+rVV10", "program": "dft", "known_error": "In our tests on 74 crystals, 83 quadrupole couplings of various elements lay typically 10% from the measured ones, and within 25% four times in five, though small ones can be far off."}, "notes": ["The gradients are for atoms at rest. Vzz is the tensor's principal value of largest size. A coupling is the size of eQVzz/h, for the isotope's tabulated quadrupole moment Q (Stone, IAEA, INDC(NDS)-0833, 2021). A site's number counts its element's sites in the structure's order.", "The remaining notes are on the crystal's structure and ground state.", "The gap of a halide in r²SCAN+rVV10 is typically 25 to 35% too narrow, by our tests."], "structure": {"cell": {"a": 8.159, "b": 14.104, "c": 8.118, "beta": 109.74}, "sites": [["Rb", "4i", 0.28, 0, 0.7324], ["Rb", "8j", 0.2268, 0.3492, 0.7299], ["Br", "2a", 0, 0, 0], ["Br", "4g", 0, 0.3238, 0], ["Br", "4h", 0, 0.1649, 0.5], ["F", "2d", 0, 0.5, 0.5]], "relaxed_in": "r²SCAN+rVV10", "starting_structure": "a calculated one from the Alexandria database"}, "values": {"sites": {"Rb1": {"Vzz_1e21_V_per_m2": 1.5, "asymmetry": 0.71, "isotope": "87Rb", "quadrupole_coupling_size_MHz": 4.83, "highest_NQR_line_MHz": 2.61}, "Rb2": {"Vzz_1e21_V_per_m2": 1.47, "asymmetry": 0.47, "isotope": "87Rb", "quadrupole_coupling_size_MHz": 4.73, "highest_NQR_line_MHz": 2.45}, "Br1": {"Vzz_1e21_V_per_m2": -3.29, "asymmetry": 0.48, "Vzz_axis": "along b", "isotope": "79Br", "quadrupole_coupling_size_MHz": 24.6, "highest_NQR_line_MHz": 12.8}, "Br2": {"Vzz_1e21_V_per_m2": -2.04, "asymmetry": 0.18, "Vzz_axis": "along a", "isotope": "79Br", "quadrupole_coupling_size_MHz": 15.3, "highest_NQR_line_MHz": 7.67}, "Br3": {"Vzz_1e21_V_per_m2": -2.18, "asymmetry": 0.08, "Vzz_axis": "at 56° to its shortest bond (to Rb)", "isotope": "79Br", "quadrupole_coupling_size_MHz": 16.3, "highest_NQR_line_MHz": 8.16}, "F": {"Vzz_1e21_V_per_m2": 0.118, "asymmetry": 0.21}}}, "ground_state": {"method": "r²SCAN+rVV10", "program": "dft", "energy_above_hull_meV_per_atom": 43, "magnetic_order": "none"}, "notes_on_the_results": {"notes": ["By Löwdin's projections, Br1's p orbital along the axis of Vzz holds 1.94 electrons, and the two across it 1.93 each on average; Br2's p orbital along the axis of Vzz holds 1.94 electrons, and the two across it 1.93 each on average; Br3's p orbital along the axis of Vzz holds 1.94 electrons, and the two across it 1.93 each on average. These counts move charge from anions to cations, so they compare only between sites with like neighbours, and to about 0.03 electron. In our tests an imbalance of under 0.2 electron followed the gradient poorly."]}, "run_times": {"this_property": ["r²SCAN+rVV10 single point with electric field gradients (12 atoms, 100 k-points): 7 s on 16 vCPUs (Intel Xeon).", "r²SCAN+rVV10 single point (12 atoms, 100 k-points): 13 s on 16 vCPUs (Intel Xeon).", "Together these used 5.3 vCPU-minutes."]}}